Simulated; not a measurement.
{"material": "amorphous Ti₄₉Ge₃₉Si₁₂ oxide", "family": "optical oxide films and glasses", "design": {"base": "Ti", "second": "Ge", "second_percent": 39, "third": "Si", "third_percent": 12, "fourth": null, "fourth_percent": 0}, "nominal_atomic_percent": {"Ge": 13.0, "O": 66.67, "Si": 4.0, "Ti": 16.33}, "method": "One cell of this glass, which learned potentials quenched from the melt and DFT then relaxed. One cell's values scatter about the glass's. Springs kept the hot anions from pairing. So fast a quench leaves more disorder than a real glass has, and the composition may really crystallise or unmix. VASP then calculated the cells in r²SCAN+rVV10 at one k-point, without spin. A cell counts as relaxed if no force is over 0.15 eV/Å. A learned potential proposes how the ions follow a strain or a field, and directions in which it slides are pinned. That can leave one cell's modulus a fifth too high. The moduli are Voigt's averages, an upper bound. Neighbours are counted within 1.32 times the cation's usual distance to its three nearest anions, and their means are over the cations. The mean bond length averages each kind of bond's median. The formation energy is from the elements' crystals and molecules, whose runs had their own cutoff and k-meshes, with no correction. The electrons' responses are plain r²SCAN's. The spectrum is of independent electrons on a finer mesh, with the empty bands raised by HSE06's shift. Tauc's line is fitted where α is 30,000 to 200,000 per cm, and no gap is given where it ends well below the cells' lowest transitions. The index is at 633 nm, from ε∞ in a finite field, with that spectrum's dispersion.", "check_against_measurements": {"summary": "Against measurements on dense films and bulk glasses of oxides and oxynitrides, this method's mean error, and its root-mean-square error in a change, were: density 1% low and 5% (45 cases); Young's modulus 18% low and 21% (29 cases); index 1% high and 3% (34 cases); dielectric constant κ 3% low and 37% (76 cases); Tauc gap 13% low and 23% (31 cases, and 1 with no value). Over amorphous materials of all sorts, they were 1% high and 2% for 50 bond lengths, and 1% high and 13% for 53 coordination numbers. No formation energy or thermal conductivity was compared.", "properties": {"density": {"bar": "met", "least_change_taken_as_resolved": "12%"}, "Young's modulus": {"bar": "missed, with an error in a change of 21% (23% among films), against a bar of 11% and 64% for predicting no change", "least_change_taken_as_resolved": "26%"}, "refractive index": {"bar": "missed, with an error in a change of 4.1% among films, against a bar of 3.5% and 19% for predicting no change", "least_change_taken_as_resolved": "7%"}, "dielectric constant κ": {"bar": "missed, with an error in a change of 37% (45% among films), against a bar of 15% and 90% for predicting no change", "least_change_taken_as_resolved": "57%"}, "Tauc gap": {"bar": "missed, with an error in a change of 23%, against a bar of 9% and 39% for predicting no change", "least_change_taken_as_resolved": "26%"}, "mean bond length": {"bar": "missed, with an error in a change of 2.7% among films, against a bar of 2% and 22% for predicting no change", "least_change_taken_as_resolved": "4%"}, "mean coordination number": {"bar": "missed, with an error in a change of 13% (15% among films), against a bar of 10% and 69% for predicting no change", "least_change_taken_as_resolved": "17%"}}}, "atoms_in_the_cell": {"Ge": 13, "O": 68, "Si": 4, "Ti": 17}, "density_g_per_cm3": 3.383, "youngs_modulus_gpa": 54.043, "mean_coordination": 4.412, "mean_bond_length_angstrom": 1.784, "formation_energy_ev_per_atom": -2.631, "static_dielectric_constant": 10.177, "refractive_index": 1.881, "tauc_gap_ev": 4.661, "bulk_modulus_gpa": 37.925, "shear_modulus_gpa": 21.403, "electronic_dielectric_constant": 3.41, "hse06_gap_between_levels_at_gamma_ev": 4.415, "failures": [], "structure_from_the_learned_potential": {"cubic_cell_side_angstrom": 11.327, "positions_angstrom": {"Ge": [[3.432, 10.336, 2.364], [5.195, 2.636, 9.058], [1.735, 1.068, 7.182], [6.021, 0.098, 10.262], [11.091, 4.143, 4.329], [7.532, 4.75, 0.287], [2.81, 11.181, 9.73], [0.03, 4.216, 9.7], [1.743, 4.11, 6.972], [4.207, 5.522, 8.592], [7.082, 2.557, 4.11], [10.187, 1.615, 8.458], [8.961, 3.457, 6.491]], "O": [[1.333, 3.785, 8.603], [9.541, 4.58, 5.222], [0.013, 2.417, 4.443], [8.819, 9.898, 7.366], [3.072, 0.768, 8.254], [8.348, 3.231, 0.538], [7.991, 5.506, 10.145], [3.057, 0.068, 3.752], [1.827, 7.775, 6.796], [6.961, 4.27, 3.671], [3.43, 7.399, 0.636], [4.262, 7.239, 5.253], [8.501, 1.496, 8.024], [7.07, 11.117, 5.871], [2.253, 9.65, 9.153], [8.847, 9.425, 4.805], [4.361, 10.897, 10.438], [10.305, 5.362, 8.864], [3.098, 5.286, 7.163], [7.718, 7.034, 3.896], [10.097, 6.556, 3.489], [2.229, 2.555, 6.359], [6.3, 5.721, 5.85], [6.006, 7.981, 0.547], [10.583, 2.598, 9.905], [0.327, 11.303, 3.126], [5.521, 1.821, 4.08], [9.893, 0.098, 9.749], [8.411, 8.959, 1.965], [2.412, 2.438, 3.44], [0.927, 4.992, 5.702], [6.322, 1.834, 10.167], [10.715, 1.681, 1.142], [6.921, 10.751, 0.244], [5.079, 6.969, 8.233], [7.709, 2.448, 5.758], [1.929, 9.728, 1.741], [10.958, 10.377, 0.72], [1.635, 0.586, 10.81], [5.162, 6.536, 2.594], [3.512, 5.346, 10.178], [11.008, 8.777, 2.896], [4.521, 9.014, 2.491], [8.181, 1.739, 3.025], [6.76, 8.575, 6.274], [4.326, 0.36, 1.635], [1.36, 0.125, 5.777], [8.165, 4.241, 7.811], [5.814, 4.546, 0.206], [0.937, 4.892, 3.161], [3.665, 4.936, 4.274], [3.862, 2.713, 10.231], [5.434, 4.277, 8.529], [8.452, 8.778, 10.263], [1.593, 6.972, 9.619], [5.456, 1.791, 7.549], [0.794, 7.036, 1.149], [10.469, 2.792, 7.082], [6.633, 10.86, 8.713], [9.846, 4.033, 2.846], [10.9, 8.78, 8.751], [1.83, 7.289, 4.021], [0.359, 0.72, 8.191], [8.063, 5.781, 1.575], [4.199, 3.133, 1.921], [2.809, 4.958, 1.226], [0.742, 4.804, 11.114], [8.167, 6.809, 7.916]], "Si": [[0.373, 10.036, 2.12], [7.874, 9.72, 6.056], [4.732, 7.695, 1.526], [8.692, 5.498, 8.702]], "Ti": [[1.299, 8.305, 8.499], [6.959, 0.779, 7.384], [9.414, 9.696, 9.047], [0.482, 6.948, 2.862], [11.165, 0.6, 11.105], [2.024, 6.328, 11.281], [4.129, 4.0, 0.187], [6.533, 6.994, 7.074], [2.729, 4.198, 2.889], [8.407, 5.465, 3.329], [9.335, 2.578, 1.887], [9.081, 8.272, 3.461], [2.545, 6.708, 5.565], [5.217, 5.999, 4.338], [7.464, 9.034, 0.438], [1.253, 1.048, 4.214], [4.125, 1.585, 2.963]]}}, "structure_relaxed_by_dft": {"cubic_cell_side_angstrom": 11.323, "positions_angstrom": {"Ge": [[3.432, 10.331, 2.362], [5.195, 2.633, 9.051], [1.743, 1.068, 7.183], [6.021, 0.096, 10.276], [11.081, 4.145, 4.317], [7.543, 4.757, 0.29], [2.811, 11.194, 9.746], [0.037, 4.218, 9.691], [1.736, 4.107, 6.961], [4.197, 5.535, 8.584], [7.084, 2.54, 4.106], [10.184, 1.611, 8.465], [8.959, 3.455, 6.498]], "O": [[1.344, 3.775, 8.598], [9.532, 4.585, 5.22], [0.024, 2.421, 4.459], [8.79, 9.926, 7.373], [3.082, 0.776, 8.262], [8.351, 3.229, 0.536], [8.0, 5.518, 10.145], [3.042, 0.073, 3.742], [1.796, 7.787, 6.795], [6.973, 4.255, 3.661], [3.433, 7.395, 0.637], [4.228, 7.236, 5.266], [8.496, 1.51, 8.021], [7.067, 11.113, 5.848], [2.227, 9.663, 9.169], [8.884, 9.419, 4.809], [4.363, 10.88, 10.446], [10.314, 5.37, 8.851], [3.081, 5.303, 7.154], [7.739, 7.039, 3.915], [10.1, 6.544, 3.483], [2.247, 2.556, 6.351], [6.288, 5.716, 5.849], [6.018, 7.96, 0.561], [10.578, 2.606, 9.912], [0.318, 11.296, 3.119], [5.508, 1.821, 4.085], [9.88, 0.103, 9.753], [8.429, 8.954, 1.963], [2.402, 2.436, 3.417], [0.924, 5.005, 5.69], [6.322, 1.837, 10.176], [10.735, 1.688, 1.15], [6.915, 10.743, 0.273], [5.077, 6.981, 8.224], [7.715, 2.442, 5.751], [1.929, 9.724, 1.73], [10.948, 10.373, 0.707], [1.642, 0.604, 10.834], [5.143, 6.52, 2.608], [3.515, 5.349, 10.179], [11.017, 8.764, 2.885], [4.525, 9.009, 2.498], [8.18, 1.719, 3.016], [6.772, 8.561, 6.232], [4.328, 0.36, 1.629], [1.368, 0.123, 5.773], [8.158, 4.251, 7.814], [5.821, 4.54, 0.201], [0.936, 4.89, 3.145], [3.642, 4.921, 4.298], [3.858, 2.71, 10.232], [5.414, 4.275, 8.502], [8.445, 8.77, 10.261], [1.604, 6.964, 9.594], [5.473, 1.779, 7.548], [0.799, 7.049, 1.131], [10.477, 2.806, 7.097], [6.641, 10.845, 8.73], [9.837, 4.019, 2.846], [10.879, 8.776, 8.754], [1.822, 7.281, 4.014], [0.365, 0.717, 8.193], [8.067, 5.79, 1.585], [4.211, 3.138, 1.926], [2.817, 4.957, 1.224], [0.756, 4.809, 11.108], [8.172, 6.823, 7.912]], "Si": [[0.372, 10.032, 2.107], [7.879, 9.721, 6.037], [4.734, 7.685, 1.535], [8.697, 5.507, 8.698]], "Ti": [[1.288, 8.313, 8.504], [6.967, 0.754, 7.388], [9.402, 9.702, 9.054], [0.484, 6.939, 2.845], [11.162, 0.61, 11.103], [2.028, 6.322, 11.274], [4.133, 3.995, 0.19], [6.538, 6.996, 7.07], [2.727, 4.195, 2.887], [8.401, 5.46, 3.341], [9.335, 2.564, 1.881], [9.097, 8.262, 3.459], [2.507, 6.707, 5.576], [5.178, 5.997, 4.362], [7.466, 9.026, 0.442], [1.25, 1.042, 4.211], [4.12, 1.586, 2.953]]}}, "run_times": ["melt and quench on the learned potential PET-MAD-S 1.6 (with VASP's single points, to correct its pressure), 6 runs (99 to 102 atoms): 8,322 to 13,770 s each on 4 vCPUs (AMD EPYC).", "r²SCAN+rVV10 relaxation in VASP, 6 runs (99 to 102 atoms): 667 to 2,366 s each on 16 vCPUs (AMD EPYC, Intel Xeon).", "r²SCAN response to a field in VASP, 4 runs (99 to 102 atoms): 1,846 to 2,530 s each on 16 vCPUs (AMD EPYC, Intel Xeon).", "r²SCAN response to a field in VASP (again, by damped steps, as the Born charges had missed their sum rule), 3 runs (99 to 102 atoms): 2,871 to 5,921 s each on 16 vCPUs (AMD EPYC).", "r²SCAN+rVV10 force constants in VASP, 4 runs (99 to 102 atoms): 1,340 to 2,134 s each on 16 vCPUs (AMD EPYC, Intel Xeon).", "r²SCAN+rVV10 elastic constants in VASP, 5 runs (99 to 102 atoms): 2,053 to 5,278 s each on 16 vCPUs (AMD EPYC, Intel Xeon).", "HSE06 levels in VASP, 4 runs (99 to 102 atoms): 253 to 576 s each on 16 vCPUs (AMD EPYC, Intel Xeon).", "r²SCAN optical spectrum in VASP, 4 runs (99 to 102 atoms): 626 to 2,285 s each on 16 vCPUs (AMD EPYC, Intel Xeon).", "r²SCAN+rVV10 elastic constants in VASP, with no result: 3,981 s on 16 vCPUs (AMD EPYC)."]}